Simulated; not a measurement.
{"formula": "AuAsF6", "space_group": "C2/c", "property": "orbital make-up of the electronic states", "method": {"name": "r²SCAN, with Löwdin's projections of the states", "program": "our DFT code", "known_error": "In our tests on 61 crystals, our DFT code and VASP agreed within 0.05 eV on a centre and 1 point on a share nine times in ten, but another choice of orbitals often changes a share by 10 to 60% of itself, and typically moves a centre by 0.1 eV, or by 0.3 for an early metal's d and 0.7 for a metal's p."}, "notes": ["Our DFT code projects the states on free atoms' orbitals, made orthogonal by Löwdin's method, and our own script averages over energy, so counts and shares are approximate.", "A shell's centre is the mean energy of the middle 80% of its filled states, over all its element's atoms, and its marks are the means around their 10% and 90% points. Its count includes its share of the bonds, so a formally empty shell has one too.", "What a shell has below the lowest energy that is counted, as in the 2s bands of N, O and F, is left out, so its count can be short.", "Energies are from the valence-band top, and states are counted down to −12 eV, or −17 for As 4s. A shell may have gaps between its marks, so its centre is a mean and needn't be a level. Weight in a distant band can pull a mark far out, and the centre too.", "The shares of the highest filled and the lowest empty state are means over any states that are degenerate with them. Those within 0.3 eV can differ, since a flatter band nearby can outweigh that state.", "These states are calculated without spin–orbit coupling, which would split Au 5d.", "The remaining notes are on the crystal's structure and ground state.", "In our tests on compounds of Rh, Ir, Pd, Pt or Au with oxygen or a halogen, the gap in r²SCAN was typically 30 to 50% narrower than HSE06's, which may itself be too wide.", "With spin–orbit coupling a gap in r²SCAN is usually too narrow, so it needn't be nearer the real one than the gap without."], "caution": "Some of these results are doubtful; see the notes after them.", "structure": {"cell": {"a": 9.859, "b": 4.762, "c": 10.036, "beta": 84.1}, "sites": [["Au", "4e", 0, 0.0142, 0.25], ["As", "4c", 0.25, 0.25, 0], ["F", "8f", 0.1285, 0.4277, 0.9226], ["F", "8f", 0.2149, 0.4535, 0.141], ["F", "8f", 0.1227, 0.0015, 0.564]], "relaxed_in": "r²SCAN", "starting_structure": "a calculated one from the Alexandria database"}, "values": {"filled_shells": {"Au 5d": {"electrons_per_atom": 9.7, "centre_eV": -0.71, "lower_mark_eV": -2.0, "upper_mark_eV": -0.2}, "As 4s": {"electrons_per_atom": 0.6, "centre_eV": -11.25, "lower_mark_eV": -11.3, "upper_mark_eV": -10.9}, "As 4p": {"electrons_per_atom": 0.9, "centre_eV": -7.46, "lower_mark_eV": -8.3, "upper_mark_eV": -6.0}, "F 2p": {"electrons_per_atom": 5.5, "centre_eV": -4.7, "lower_mark_eV": -7.7, "upper_mark_eV": -3.1}}, "shares_within_0.3_eV_of_the_valence_band_top_percent": {"Au 5d": 71, "F 2p": 10, "the rest": 18}, "shares_within_0.3_eV_of_the_conduction_band_bottom_percent": {"F 2p": 18, "As 4s": 15, "Au 5d": 13, "the rest": 53}, "shares_of_the_highest_filled_state_percent": {"Au 5d": 71, "F 2p": 12, "the rest": 17}, "shares_of_the_lowest_empty_state_percent": {"F 2p": 18, "As 4s": 15, "Au 5d": 15, "the rest": 52}}, "ground_state": {"method": "r²SCAN", "program": "our DFT code", "energy_above_hull_meV_per_atom": 52, "magnetic_order": "none"}, "notes_on_the_results": {"notes": ["The rest of the states lies in shells that aren't named, such as most elements' outer s, or in no orbital, as between the atoms. At the conduction-band bottom it is so large that the named shells are a poor description. Most metals' empty p shells aren't projected on, so their neighbours' counts and shares take in part of that weight.", "The remaining notes are on the crystal's structure and ground state.", "The crystal's relaxation moved far from the starting structure."]}, "run_times": {"this_property": ["Our DFT code, r²SCAN single point with density of states (16 atoms, 108 k-points, 1,014-point k-mesh for the density of states): 26 s on 16 vCPUs (AMD EPYC)."]}}